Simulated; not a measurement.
{"formula": "Hf2AlGe3", "space_group": "Amm2", "property": "surface energy and work function", "of": {"face": "(1 0 2)", "terminations": ["half a plane of Ge, with Ge at 0.82 Å and Al at 1.25 Å beneath it as cut", "half a plane of Ge, with Ge at 0.42 Å and Hf at 1.10 Å beneath it as cut"]}, "method": {"name": "r²SCAN on a slab", "program": "dft", "known_error": "In our r²SCAN tests, work functions were 0.2 eV too low on average and up to 0.7 (37 faces of 16 crystals), and five elements' mean surface energies within 21% of measurement; compounds' are untested."}, "notes": ["The surface stress is rough: in our test on one face of a metal, it went from 0.8 to 1.9 N/m with the mesh and the thickness.", "The cut leaves half of one plane on each side, and a face that ends in a whole plane can have very different values.", "The slab's two sides differ, so its energy and stress are their means, and any pair of numbers is in the order of the terminations.", "The slab is bare and stoichiometric. A learned potential (PET-OMat) chose its cut and starting positions, from which r²SCAN relaxed it, with its middle held. A reconstruction may have been missed, and no other thickness was tried.", "The values leave out spin–orbit coupling."], "caution": "Some of these results are doubtful; see the notes after them.", "structure": {"cell": {"a": 3.765, "b": 3.797, "c": 14.806}, "sites": [["Hf", "2a", 0, 0, 0], ["Hf", "2b", 0.5, 0, 0.201], ["Al", "2a", 0, 0, 0.3501], ["Ge", "2a", 0, 0, 0.664], ["Ge", "2b", 0.5, 0, 0.5356], ["Ge", "2b", 0.5, 0, 0.8512]], "relaxed_in": "r²SCAN", "starting_structure": "a calculated one, made by putting other elements into a structure from the Materials Project or the Crystallography Open Database and relaxing it with the learned potential PET-OMat", "slab": {"atoms": 60, "thickness_A": 16.8, "surface_cell": {"a": 7.59, "b": 8.52, "gamma": 77.1}}}, "values": {"mean_surface_energy_J_per_m2": 1.46, "work_function_eV": [4.21, 4.55], "mean_tensile_surface_stress_averaged_over_directions_N_per_m": 1.7, "outer_atoms_move_out_from_slab_middle_A": [{"Ge": -0.48}, {"Ge": -0.07}]}, "ground_state": {"method": "r²SCAN", "program": "dft", "energy_above_hull_meV_per_atom": 0, "magnetic_order": "none"}, "notes_on_the_results": {"notes": ["Relaxing forms new Al–Ge bonds of 2.49 Å in place of severed ones.", "It moves Ge atoms by up to 1.7 Å, so the values are of a face that has rearranged, and may no longer end as it was cut.", "The cut breaks 19.0 Hf–Ge (2.73 to 3.08 Å), 6.3 Al–Ge (2.67 Å), 3.2 Ge–Ge (2.68 Å), 3.2 Hf–Al (2.90 Å) and 3.2 Hf–Hf (3.52 Å) bonds per nm², for the two new faces together.", "Another cut of this face gives 1.48 J/m², as the mean of its two sides."]}, "run_times": {"this_property": ["The learned potential PET-OMat, first guess at the structure, which DFT may not use (6 atoms): 8 s on 4 vCPUs (Intel Xeon).", "The learned potential PET-OMat, screening and relaxations of candidate slabs, 3 runs (at most 112 atoms): from 64 s (1 face) to 2.6 min (13 faces) on 16 vCPUs (AMD EPYC), summing to 4.8 min.", "r²SCAN relaxation in a fixed cell (12 atoms, 100 k-points, cell with vacuum, 4 steps): 60 s on 4 vCPUs (Intel Xeon 6975P-C).", "r²SCAN relaxation in a fixed cell, 4 runs (cell with vacuum): from 63 s (24 atoms, 50 k-points, 5 steps) to 11 min (60 atoms, 25 k-points, 9 steps) on 16 vCPUs (Intel Xeon), summing to 16 min.", "r²SCAN single point, 5 runs: from 56 s (6 atoms, 2,100 k-points) to 4.3 min (48 atoms, 60 k-points, cell with vacuum) on 4 vCPUs, summing to 11 min.", "r²SCAN single point, 5 runs: from 41 s (6 atoms, 2,160 k-points) to 8.1 min (60 atoms, 56 k-points, cell with vacuum) on 16 vCPUs (Intel Xeon), summing to 15 min.", "Together these used 10 vCPU-hours.", "These runs were for 5 cuts of its faces together."]}}